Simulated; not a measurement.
{"formula": "Sc4Ni2Ir", "space_group": "R-3m", "property": "plasma frequency and Fermi velocity", "method": {"name": "r²SCAN", "program": "The DFT code and BoltzTraP2 26.3.1", "known_error": "In our tests on 28 metals, its plasma frequencies missed the measured ones by 13% in the median and were mostly too high, most of all in the magnets Fe and FeSn, at 1.7 and 2.6 times the measured."}, "notes": ["BoltzTraP2 interpolated the bands from 169 irreducible k-points. The sums over the Fermi surface are at 300 K, without spin–orbit coupling. The plasma frequency is Drude's, unscreened. All electrons are taken to have one mean free path λ, which isn't calculated. Correlations that make electrons heavier are left out."], "values": {"plasma_frequency_eV": 3.44, "rms_fermi_velocity_1e5_m_per_s": 4.41, "resistivity_times_mean_free_path_1e-16_ohm_m2": 19.0, "lowest_plasma_frequency_eV": 3.26, "highest_plasma_frequency_eV": 3.53, "resistivity_times_mean_free_path_along_best_axis_1e-16_ohm_m2": 18.1, "resistivity_times_mean_free_path_along_worst_axis_1e-16_ohm_m2": 21.1}, "structure": {"cell": {"a": 4.456, "c": 21.768}, "sites": [["Sc", "6c", 0, 0, 0.1262], ["Sc", "6c", 0, 0, 0.3782], ["Ni", "6c", 0, 0, 0.2537], ["Ir", "3a", 0, 0, 0]], "relaxed_in": "r²SCAN", "starting_structure": "a calculated one from the Alexandria database"}, "ground_state": {"method": "r²SCAN", "program": "dft", "energy_above_hull_meV_per_atom": 46, "magnetic_order": "none"}, "notes_on_the_results": {"notes": ["The plasma frequency is 3.53 eV in the ab plane and 3.26 along c, with a root mean square of 3.44. On their own k-mesh, these sums have 0.42 states per eV and atom at the Fermi level.", "The resistivity times λ is 18.1 × 10⁻¹⁶ Ω m² in the ab plane and 21.1 along c, with a harmonic mean of 19.0."]}, "run_times": {"this_property": ["r²SCAN single point with band energies, 2 runs (7 atoms, 392 k-points): 13 s (bands at 88 k-points) and 17 s (bands at 169 k-points) on 4 vCPUs (Intel Xeon).", "r²SCAN single point with band energies (7 atoms, 392 k-points, bands at 320 k-points): 16 s on 16 vCPUs (Intel Xeon).", "BoltzTraP2, band interpolation and Boltzmann transport, 2 runs (7 atoms, 4 bands): 3 s (88 irreducible k-points) and 4 s (169 irreducible k-points) on 4 vCPUs (AMD EPYC).", "Together these used 6.7 vCPU-minutes."]}}